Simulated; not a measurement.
{"formula": "C18H10N4", "space_group": "C2/c", "property": "electric field gradients and quadrupole couplings", "method": {"name": "r²SCAN+rVV10", "program": "dft", "known_error": "In our tests on 74 crystals, 83 quadrupole couplings of various elements lay typically 10% from the measured ones, and within 25% four times in five, though small ones can be far off."}, "notes": ["The gradients are for atoms at rest. Vzz is the tensor's principal value of largest size. A coupling is the size of eQVzz/h, for the isotope's tabulated quadrupole moment Q (Stone, IAEA, INDC(NDS)-0833, 2021). A site's number counts its element's sites in the structure's order.", "Our tests had no ²H, and no ¹⁴N in a molecule. Where water or a CH₃, NH₃ or NH₄ group turns, a measured coupling is an average, and can be far smaller.", "The remaining notes are on the crystal's structure and ground state.", "In a crystal of molecules, the gap in r²SCAN+rVV10 was typically 35 to 45% narrower than by G₀W₀ in our tests."], "structure": {"cell": {"a": 25.661, "b": 6.617, "c": 7.979, "beta": 99.32}, "sites": [["C", "8f", 0.0217, 0.2365, 0.486], ["C", "8f", 0.0241, 0.272, 0.3144], ["C", "8f", 0.0672, 0.2218, 0.6057], ["C", "8f", 0.0742, 0.2968, 0.2685], ["C", "8f", 0.1165, 0.2429, 0.5566], ["C", "8f", 0.1198, 0.2815, 0.3873], ["C", "8f", 0.1595, 0.2183, 0.8598], ["C", "8f", 0.167, 0.206, 0.6827], ["C", "8f", 0.2106, 0.3383, 0.6567], ["H", "8f", 0.0161, 0.2136, 0.9733], ["H", "8f", 0.0642, 0.1905, 0.7371], ["H", "8f", 0.0783, 0.3278, 0.1383], ["H", "8f", 0.1579, 0.2975, 0.3463], ["H", "8f", 0.1803, 0.0503, 0.6637], ["N", "8f", 0.1528, 0.2265, 0.9989], ["N", "8f", 0.2452, 0.4395, 0.633]], "relaxed_in": "r²SCAN+rVV10", "starting_structure": "a measured one from the Crystallography Open Database"}, "values": {"sites": {"C1": {"Vzz_1e21_V_per_m2": 2.81, "asymmetry": 0.09}, "C2": {"Vzz_1e21_V_per_m2": 2.7, "asymmetry": 0.37}, "C3": {"Vzz_1e21_V_per_m2": 2.66, "asymmetry": 0.16}, "C4": {"Vzz_1e21_V_per_m2": 3.09, "asymmetry": 0.08}, "C5": {"Vzz_1e21_V_per_m2": -2.39, "asymmetry": 0.34}, "C6": {"Vzz_1e21_V_per_m2": 2.81, "asymmetry": 0.16}, "C7": {"Vzz_1e21_V_per_m2": -3.3, "asymmetry": 0.08}, "C8": {"Vzz_1e21_V_per_m2": -2.32, "asymmetry": 0.68}, "C9": {"Vzz_1e21_V_per_m2": -3.21, "asymmetry": 0.02}, "H1": {"Vzz_1e21_V_per_m2": 2.91, "asymmetry": 0.08, "isotope": "2H", "quadrupole_coupling_size_MHz": 0.201, "highest_NQR_line_MHz": 0.155}, "H2": {"Vzz_1e21_V_per_m2": 2.87, "asymmetry": 0.09, "isotope": "2H", "quadrupole_coupling_size_MHz": 0.199, "highest_NQR_line_MHz": 0.153}, "H3": {"Vzz_1e21_V_per_m2": 2.88, "asymmetry": 0.06, "isotope": "2H", "quadrupole_coupling_size_MHz": 0.199, "highest_NQR_line_MHz": 0.153}, "H4": {"Vzz_1e21_V_per_m2": 2.8, "asymmetry": 0.06, "isotope": "2H", "quadrupole_coupling_size_MHz": 0.194, "highest_NQR_line_MHz": 0.148}, "H5": {"Vzz_1e21_V_per_m2": 2.41, "asymmetry": 0.05, "isotope": "2H", "quadrupole_coupling_size_MHz": 0.166, "highest_NQR_line_MHz": 0.127}, "N1": {"Vzz_1e21_V_per_m2": -8.16, "asymmetry": 0.1, "Vzz_axis": "towards a neighbouring C", "isotope": "14N", "quadrupole_coupling_size_MHz": 4.03, "highest_NQR_line_MHz": 3.13}, "N2": {"Vzz_1e21_V_per_m2": -8.15, "asymmetry": 0.11, "Vzz_axis": "towards a neighbouring C", "isotope": "14N", "quadrupole_coupling_size_MHz": 4.03, "highest_NQR_line_MHz": 3.14}}}, "ground_state": {"method": "r²SCAN+rVV10", "program": "dft", "energy_above_hull_meV_per_atom": 322, "magnetic_order": "none"}, "notes_on_the_results": {"notes": ["By Löwdin's projections, N1's p orbital along the axis of Vzz holds 1.49 electrons, and the two across it 1.10 each on average; N2's p orbital along the axis of Vzz holds 1.50 electrons, and the two across it 1.10 each on average. These counts move charge from anions to cations, so they compare only between sites with like neighbours, and to about 0.03 electron. In our tests such counts followed large changes of a gradient, but not always those of about 10%.", "The remaining notes are on the crystal's structure and ground state.", "Its volume ends 8% smaller and its cell's b ends 7% shorter than in the measured structure from which it began. The calculation leaves out thermal and zero-point expansion."]}, "run_times": {"this_property": ["r²SCAN+rVV10 single point with electric field gradients (64 atoms, 64 k-points): 17 s on 16 vCPUs (AMD EPYC).", "r²SCAN+rVV10 single point (64 atoms, 64 k-points): 34 s on 16 vCPUs (AMD EPYC).", "Together these used 14 vCPU-minutes."]}}